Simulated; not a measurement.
{"formula": "PoS2", "space_group": "C2/m", "property": "Bader charges", "method": {"name": "r²SCAN+rVV10, with Bader's analysis of the density", "program": "our DFT code", "known_error": "In our tests on over 100 crystals, our DFT code's and VASP's mean charges of an element differed by 0.01 e in the median, and by about 0.3 e at most, in perchlorates, where our DFT code's match a calculation with all the electrons."}, "notes": ["A Bader charge is not an oxidation state: in a salt it's usually smaller, and in an alloy it also counts how the atoms share the space.", "Our own script averages the atoms' charges, and gives any maximum of the density on a bond between two like atoms of a non-metal or metalloid to those atoms.", "The values leave out spin–orbit coupling.", "The remaining notes are on the crystal's structure and ground state.", "Nearly all the compounds of Po from which the hull is built are copies of like elements' compounds, so a missing competing phase is likelier than usual.", "Without spin–orbit coupling, the gap in r²SCAN+rVV10 of a compound of Pb, Bi or Po can be far wider than the real one, as it is in PbTe and Bi₂Te₃.", "With spin–orbit coupling a gap in r²SCAN+rVV10 is usually too narrow, so it needn't be nearer the real one than the gap without."], "structure": {"cell": {"a": 8.216, "b": 3.912, "c": 5.029, "beta": 91.37}, "sites": [["Po", "2a", 0, 0, 0], ["S", "4i", 0.4047, 0, 0.358]], "relaxed_in": "r²SCAN+rVV10", "starting_structure": "a guess, made by putting other elements into another crystal's structure, with its cell estimated from like compounds, by learned potentials and a fit to DFT's volumes"}, "values": {"mean_charges_e": {"Po": 0.75, "S": -0.38}, "mean_basin_volumes_Å3": {"Po": 32.0, "S": 24.4}}, "ground_state": {"method": "r²SCAN+rVV10", "program": "our DFT code", "energy_above_hull_meV_per_atom": 11, "magnetic_order": "none"}, "notes_on_the_results": {"notes": ["The remaining notes are on the crystal's structure and ground state.", "The crystal's relaxation began in space group C2 with 3 atoms in the primitive cell, and ended within 0.03 Å of the higher symmetry of space group C2/m."]}, "run_times": {"this_property": ["Our DFT code, r²SCAN+rVV10 single point with Bader charges (3 atoms, 480 k-points): 23 s on 4 vCPUs (Intel Xeon)."]}}